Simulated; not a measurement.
{"material": "Ni(111) on Ni₂Si(210) (Co₂Si structure)", "family": "metal films on ceramics with which they would react", "design": {"metal": "Ni(111)", "substrate": "Ni2Si(210)"}, "interface": "Ni(111) on Ni₂Si(210) (Co₂Si structure)", "metal_structure": "fcc", "model": "A clean film on a clean face, at 0 K. It is strained to a common cell with at least six of its atoms to a layer, and never to a smaller one or a multiple of that, even where the two lattices match, so it usually meets the face at many different sites. The work of adhesion is the work to part them, or twice the metal's surface energy if that is less. The contact angle follows from it by the Young–Dupré equation.", "method": "r²SCAN+rVV10 with PAW at 450 eV, in the DFT code. The learned potential PET-MAD searched for the face's reconstruction and the film's placing, and DFT relaxed the lowest that it found, with the ceramic's lower half held and the film's outer layers rigid. There is no dipole correction. Each material's crystal and surface energy, and an insulator's band edges, were calculated once beforehand, and aren't among this design's timed runs.", "check_against_measurements": {"summary": "This method failed its check. On 45 pairs that would react, changes in the work of adhesion were 1.3 J/m² from those of liquid drops, mostly read at second hand, where 0.45 was allowed and predicting none gives 0.94. Under half of the large changes had the right sign. The drops' works were divided by 0.78, for temperature. A real drop lies on the products of its reaction, while this film lies on the unreacted crystal. The angle was not scored, and the height and any barrier are unchecked.", "properties": {}}, "warnings": ["The pair was screened for reactions by a potential with no spin, which can miss this metal's."], "work_of_adhesion_J_per_m2": 4.36, "work_to_part_J_per_m2": 4.36, "work_to_part_before_sides_relax_J_per_m2": 4.55, "work_to_part_by_PET_MAD_J_per_m2": 4.11, "given_back_as_sides_relax_J_per_m2": {"film": 0.1, "ceramic": 0.09}, "contact_angle_degrees": 40, "metal_surface_energy_J_per_m2": 2.47, "ceramic_surface_energy_mean_of_both_faces_J_per_m2": 2.19, "first_layer_above_highest_ceramic_atom_angstrom": 1.77, "first_layer_to_nearest_ceramic_atom": {"Ni–Si": {"least_angstrom": 2.24, "mean_angstrom": 2.54, "film_atoms": 12, "film_atoms_near_the_least": 8, "near_means_within_angstrom": 0.35}, "Ni–Ni": {"least_angstrom": 2.37, "mean_angstrom": 2.47, "film_atoms": 12, "film_atoms_near_the_least": 12, "near_means_within_angstrom": 0.35}}, "in_the_top_angstrom_of_a_cell_of_the_bare_face": "4 Si and 8 Ni", "area_angstrom2": 62.0, "film_principal_strains": [0.0445, -0.0485], "angle_as_laid_between_film_shortest_in_plane_bond_and_face_shortest_repeat_degrees": 0.0, "k_mesh": [4, 3, 1], "crystals": ["Ni₂Si is indexed in Pnma, with a = 4.908 Å, b = 3.693 Å, c = 6.997 Å, as DFT relaxed it. It started from the Crystallography Open Database's entry 2310985, which PET-MAD relaxed first."], "structure_relaxed_by_PET_MAD": {"cell_angstrom": [[0.0, 6.997, 0.0], [-8.869, 0.0, 0.0], [0.0, 0.0, 27.561]], "elements": ["Si", "Si", "Ni", "Ni", "Ni", "Ni", "Ni", "Ni", "Ni", "Ni", "Si", "Si", "Si", "Si", "Ni", "Ni", "Ni", "Ni", "Ni", "Ni", "Ni", "Ni", "Si", "Si", "Si", "Si", "Ni", "Ni", "Ni", "Ni", "Ni", "Ni", "Ni", "Ni", "Si", "Si", "Si", "Si", "Ni", "Ni", "Ni", "Ni", "Ni", "Ni", "Ni", "Ni", "Si", "Si", "Si", "Si", "Ni", "Ni", "Ni", "Ni", "Ni", "Ni", "Ni", "Ni", "Si", "Si", "Ni", "Ni", "Ni", "Ni", "Ni", "Ni", "Ni", "Ni", "Ni", "Ni", "Ni", "Ni", "Ni", "Ni", "Ni", "Ni", "Ni", "Ni", "Ni", "Ni", "Ni", "Ni", "Ni", "Ni", "Ni", "Ni", "Ni", "Ni", "Ni", "Ni", "Ni", "Ni", "Ni", "Ni", "Ni", "Ni", "Ni", "Ni", "Ni", "Ni", "Ni", "Ni", "Ni", "Ni", "Ni", "Ni", "Ni", "Ni"], "positions_angstrom": [[-1.596, 4.337, 5.5], [-6.028, 6.163, 5.505], [-3.772, 5.594, 5.677], [-8.207, 4.902, 5.678], [-5.788, 3.937, 5.796], [-1.353, 6.564, 5.795], [-3.391, 3.1, 6.119], [-7.825, 0.4, 6.119], [-5.504, 1.392, 6.186], [-1.068, 2.112, 6.185], [-3.207, 0.841, 6.126], [-7.64, 2.659, 6.125], [-4.586, 4.32, 7.607], [-0.152, 6.175, 7.606], [-2.364, 4.958, 7.647], [-6.799, 5.538, 7.648], [-0.03, 3.887, 7.784], [-4.464, 6.609, 7.783], [-6.468, 3.054, 8.124], [-2.033, 0.445, 8.124], [-8.604, 1.446, 8.273], [-4.169, 2.053, 8.274], [-6.369, 0.784, 8.234], [-1.935, 2.716, 8.233], [-7.666, 4.295, 9.642], [-3.232, 6.2, 9.642], [-5.446, 4.945, 9.647], [-1.012, 5.55, 9.647], [-3.131, 3.918, 9.795], [-7.565, 6.577, 9.795], [-0.69, 3.083, 10.157], [-5.123, 0.417, 10.158], [-2.819, 1.471, 10.274], [-7.255, 2.029, 10.275], [-0.607, 0.779, 10.298], [-5.043, 2.722, 10.297], [-6.294, 6.212, 11.76], [-1.86, 4.29, 11.76], [-4.072, 5.505, 11.668], [-8.506, 4.997, 11.665], [-6.19, 3.948, 11.888], [-1.755, 6.553, 11.889], [-3.794, 3.114, 12.219], [-8.228, 0.391, 12.221], [-1.526, 2.034, 12.273], [-5.958, 1.472, 12.273], [-3.748, 0.761, 12.238], [-8.184, 2.747, 12.238], [-0.531, 6.291, 14.031], [-4.964, 4.221, 14.029], [-7.175, 5.434, 13.782], [-2.742, 5.076, 13.782], [-0.442, 4.002, 13.837], [-4.876, 6.509, 13.838], [-6.933, 2.971, 14.093], [-2.5, 0.542, 14.095], [-4.606, 1.94, 14.202], [-0.171, 1.575, 14.203], [-2.408, 2.826, 14.308], [-6.841, 0.689, 14.308], [-7.742, 1.811, 16.165], [-9.947, 2.894, 16.101], [-3.31, 1.711, 16.166], [-5.609, 2.978, 16.144], [-7.847, 4.136, 16.02], [-10.098, 5.208, 15.93], [-3.44, 4.064, 15.961], [-5.661, 5.31, 15.929], [-7.876, -0.544, 15.961], [-10.044, 0.545, 16.146], [-3.415, -0.615, 16.021], [-5.516, 0.628, 16.102], [-6.978, 0.589, 18.084], [-9.202, 1.745, 18.107], [-2.556, 0.578, 18.109], [-4.769, 1.783, 18.107], [-6.991, 2.95, 18.108], [-9.199, 4.098, 18.059], [-2.543, 2.939, 18.082], [-4.755, 4.12, 18.06], [-6.977, 5.266, 18.026], [-9.189, -0.592, 18.061], [-2.544, 5.258, 18.026], [-4.765, -0.57, 18.06], [-6.158, -0.568, 20.059], [-8.375, 0.598, 20.059], [-1.723, -0.568, 20.059], [-3.94, 0.598, 20.059], [-6.158, 1.764, 20.059], [-8.375, 2.93, 20.059], [-1.723, 1.764, 20.059], [-3.94, 2.93, 20.059], [-6.158, 4.096, 20.059], [-8.375, 5.262, 20.059], [-1.723, 4.096, 20.059], [-3.94, 5.262, 20.059], [-7.636, 1.764, 22.061], [-9.853, 2.93, 22.061], [-3.201, 1.764, 22.061], [-5.419, 2.93, 22.061], [-7.636, 4.096, 22.061], [-9.853, 5.262, 22.061], [-3.201, 4.096, 22.061], [-5.419, 5.262, 22.061], [-7.636, -0.568, 22.061], [-9.853, 0.598, 22.061], [-3.201, -0.568, 22.061], [-5.419, 0.598, 22.061]]}, "structure_relaxed_by_DFT": {"cell_angstrom": [[0.0, 6.997, 0.0], [-8.869, 0.0, 0.0], [0.0, 0.0, 27.561]], "elements": ["Si", "Si", "Ni", "Ni", "Ni", "Ni", "Ni", "Ni", "Ni", "Ni", "Si", "Si", "Si", "Si", "Ni", "Ni", "Ni", "Ni", "Ni", "Ni", "Ni", "Ni", "Si", "Si", "Si", "Si", "Ni", "Ni", "Ni", "Ni", "Ni", "Ni", "Ni", "Ni", "Si", "Si", "Si", "Si", "Ni", "Ni", "Ni", "Ni", "Ni", "Ni", "Ni", "Ni", "Si", "Si", "Si", "Si", "Ni", "Ni", "Ni", "Ni", "Ni", "Ni", "Ni", "Ni", "Si", "Si", "Ni", "Ni", "Ni", "Ni", "Ni", "Ni", "Ni", "Ni", "Ni", "Ni", "Ni", "Ni", "Ni", "Ni", "Ni", "Ni", "Ni", "Ni", "Ni", "Ni", "Ni", "Ni", "Ni", "Ni", "Ni", "Ni", "Ni", "Ni", "Ni", "Ni", "Ni", "Ni", "Ni", "Ni", "Ni", "Ni", "Ni", "Ni", "Ni", "Ni", "Ni", "Ni", "Ni", "Ni", "Ni", "Ni", "Ni", "Ni"], "positions_angstrom": [[-1.596, 4.337, 5.5], [-6.028, 6.163, 5.505], [-3.772, 5.594, 5.677], [-8.207, 4.902, 5.678], [-5.788, 3.937, 5.796], [-1.353, 6.564, 5.795], [-3.391, 3.1, 6.119], [-7.825, 0.4, 6.119], [-5.504, 1.392, 6.186], [-1.068, 2.112, 6.185], [-3.207, 0.841, 6.126], [-7.64, 2.659, 6.125], [-4.586, 4.32, 7.607], [-0.152, 6.175, 7.606], [-2.364, 4.958, 7.647], [-6.799, 5.538, 7.648], [-0.03, 3.887, 7.784], [-4.464, 6.609, 7.783], [-6.468, 3.054, 8.124], [-2.033, 0.445, 8.124], [-8.604, 1.446, 8.273], [-4.169, 2.053, 8.274], [-6.369, 0.784, 8.234], [-1.935, 2.716, 8.233], [-7.666, 4.295, 9.642], [-3.232, 6.2, 9.642], [-5.446, 4.945, 9.647], [-1.012, 5.55, 9.647], [-3.131, 3.918, 9.795], [-7.565, 6.577, 9.795], [-0.683, 3.081, 10.147], [-5.117, 0.419, 10.147], [-2.798, 1.444, 10.271], [-7.234, 2.055, 10.271], [-0.574, 0.793, 10.322], [-5.009, 2.708, 10.322], [-6.305, 6.183, 11.714], [-1.871, 4.319, 11.714], [-4.06, 5.559, 11.667], [-8.494, 4.943, 11.667], [-6.165, 3.936, 11.888], [-1.73, 6.566, 11.888], [-3.775, 3.143, 12.208], [-8.208, 0.364, 12.208], [-1.501, 2.075, 12.272], [-5.934, 1.431, 12.271], [-3.701, 0.801, 12.269], [-8.136, 2.706, 12.268], [-0.522, 6.268, 13.983], [-4.956, 4.24, 13.985], [-7.156, 5.451, 13.768], [-2.722, 5.057, 13.767], [-0.417, 3.98, 13.844], [-4.851, 6.526, 13.844], [-6.906, 2.981, 14.108], [-2.471, 0.53, 14.109], [-4.578, 1.968, 14.201], [-0.143, 1.542, 14.201], [-2.376, 2.813, 14.296], [-6.809, 0.699, 14.297], [-7.736, 1.808, 16.179], [-9.932, 2.902, 16.11], [-3.302, 1.711, 16.179], [-5.594, 2.96, 16.165], [-7.815, 4.134, 16.031], [-10.066, 5.221, 15.942], [-3.418, 4.061, 15.962], [-5.631, 5.295, 15.943], [-7.854, -0.543, 15.962], [-10.029, 0.559, 16.166], [-3.382, -0.615, 16.032], [-5.498, 0.617, 16.111], [-6.963, 0.594, 18.1], [-9.188, 1.747, 18.126], [-2.543, 0.572, 18.127], [-4.754, 1.775, 18.126], [-6.977, 2.95, 18.126], [-9.187, 4.099, 18.078], [-2.529, 2.928, 18.099], [-4.746, 4.11, 18.076], [-6.971, 5.272, 18.042], [-9.18, -0.589, 18.076], [-2.537, 5.246, 18.042], [-4.752, -0.577, 18.079], [-6.166, -0.571, 20.087], [-8.384, 0.596, 20.087], [-1.732, -0.571, 20.087], [-3.949, 0.596, 20.087], [-6.166, 1.762, 20.087], [-8.384, 2.928, 20.087], [-1.732, 1.762, 20.087], [-3.949, 2.928, 20.087], [-6.166, 4.094, 20.087], [-8.384, 5.26, 20.087], [-1.732, 4.094, 20.087], [-3.949, 5.26, 20.087], [-7.645, 1.762, 22.088], [-9.862, 2.928, 22.088], [-3.21, 1.762, 22.088], [-5.428, 2.928, 22.088], [-7.645, 4.094, 22.088], [-9.862, 5.26, 22.088], [-3.21, 4.094, 22.088], [-5.428, 5.26, 22.088], [-7.645, -0.571, 22.088], [-9.862, 0.596, 22.088], [-3.21, -0.571, 22.088], [-5.428, 0.596, 22.088]]}, "notes_on_the_results": {"warnings": ["By PET-MAD's energies of known phases, these two would react, by 0.08 eV an atom. This is their contact before any new phase has grown."]}, "run_times": ["search of a film's placings with PET-MAD (108 atoms): 45 s on 16 vCPUs (Intel Xeon).", "r²SCAN+rVV10 relaxation of a slab (108 atoms): 552 s on 60 vCPUs (AMD EPYC).", "r²SCAN+rVV10 relaxation of a slab, 4 runs (48 to 60 atoms): 83 to 463 s each on 16 vCPUs (AMD EPYC, Intel Xeon)."]}